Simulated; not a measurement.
{"formula": "Ca4(CN2)N2", "space_group": "Pnma", "property": "Seebeck coefficient against doping and temperature", "of": {"carriers": "holes"}, "method": {"name": "Boltzmann equation at a constant relaxation time, on r²SCAN's bands with spin–orbit coupling", "program": "The DFT code and BoltzTraP2 26.3.1", "known_error": "In our only tests with gaps over 1 eV in r²SCAN, on three oxides and TiCoSb, whose gaps reach 2.2 eV, it fell short of all 14 measured coefficients, typically by a third. Our checks add no k-points between the lines that a note describes, so a value can occasionally be off by several times what they show, above all where many bands cross near an edge, as in a supercell."}, "notes": ["Each mass is that of one parabolic band with as many holes and the same conductivity or Seebeck coefficient.", "While one sign of carrier conducts, the coefficient depends on how the relaxation time changes with energy, and not on its length. The second set of values has scattering in proportion to the density of states, which in doped crystals missed measurements by more, nearly always falling short, and sometimes had the wrong sign.", "Doping only moves the Fermi level in the static crystal's bands, which is crude at 10²¹ per cm³. Phonon drag and polarons are left out, and whether the crystal can be so doped or so heated isn't calculated.", "The remaining notes are on the crystal's structure and ground state.", "The gap in r²SCAN is typically 20 to 30% too narrow, by our tests."], "caution": "Some of these results are doubtful; see the notes after them.", "values": {"net_doping_per_cm3": [1e+18, 1e+19, 1e+20, 1e+21], "seebeck_coefficient_microvolt_per_K": {"300 K": [711, 512, 314, 117], "600 K": [765, 567, 368, 170], "900 K": [804, 606, 407, 210]}, "seebeck_coefficient_with_scattering_by_density_of_states_microvolt_per_K": {"300 K": [699, 500, 301, 96], "600 K": [741, 542, 343, 141], "900 K": [774, 576, 377, 177]}, "seebeck_coefficient_by_axis_microvolt_per_K": {"a": {"300 K": [738, 540, 345, 188], "600 K": [857, 659, 461, 266], "900 K": [879, 680, 482, 281]}, "b": {"300 K": [710, 512, 313, 115], "600 K": [759, 560, 362, 162], "900 K": [795, 597, 398, 200]}, "c": {"300 K": [699, 500, 304, 121], "600 K": [798, 600, null, null], "900 K": [null, null, null, null]}}, "conductivity_over_relaxation_time_1e18_per_ohm_m_s": {"300 K": [0.0066, 0.066, 0.65, 5.9], "600 K": [0.0047, 0.047, 0.46, 4.1], "900 K": [0.0031, 0.031, 0.31, 2.8]}, "conductivity_over_relaxation_time_by_axis_1e18_per_ohm_m_s": {"a": {"300 K": [0.00052, 0.0052, 0.051, 0.5], "600 K": [0.00065, 0.0065, 0.066, 0.7], "900 K": [0.00065, 0.0065, 0.065, 0.66]}, "b": {"300 K": [0.019, 0.19, 1.8, 17], "600 K": [0.013, 0.13, 1.3, 11], "900 K": [0.0083, 0.083, 0.82, 7.3]}, "c": {"300 K": [0.00069, 0.0068, 0.067, 0.58], "600 K": [0.00052, 0.0052, null, null], "900 K": [null, null, null, null]}}, "fermi_level_below_the_valence_band_top_eV": {"300 K": [-0.16, -0.1, -0.04, 0.04], "600 K": [-0.37, -0.25, -0.13, 0.0], "900 K": [-0.61, -0.43, -0.25, -0.06]}, "conductivity_mass_in_electron_masses": {"300 K": [4.3, 4.3, 4.3, 4.8], "600 K": [6.1, 6.1, 6.1, 6.9], "900 K": [9.0, 9.0, 9.1, 10]}, "seebeck_mass_in_electron_masses": {"300 K": [5.4, 5.4, 5.3, 4.4], "600 K": [4.1, 4.1, 4.1, 3.7], "900 K": [3.7, 3.7, 3.7, 3.5]}, "highest_power_factor_over_relaxation_time_1e10_W_per_m_K2_s": {"300 K": 9.6, "600 K": 12, "900 K": 12}, "doping_at_that_power_factor_per_cm3": {"300 K": 5e+20, "600 K": 8e+20, "900 K": 1e+21}, "seebeck_coefficient_at_that_power_factor_microvolt_per_K": {"300 K": 178, "600 K": 193, "900 K": 210}, "gap_of_these_bands_eV": 2.14}, "structure": {"cell": {"a": 11.414, "b": 3.555, "c": 13.841}, "sites": [["Ca", "4c", 0.1133, 0.25, 0.1718], ["Ca", "4c", 0.1403, 0.25, 0.7605], ["Ca", "4c", 0.3764, 0.25, 0.8845], ["Ca", "4c", 0.3797, 0.25, 0.46], ["C", "4c", 0.3603, 0.25, 0.0873], ["N", "4c", 0.2332, 0.25, 0.3154], ["N", "4c", 0.2672, 0.25, 0.0423], ["N", "4c", 0.4543, 0.25, 0.1318], ["N", "4c", 0.5003, 0.25, 0.6167]], "relaxed_in": "r²SCAN", "starting_structure": "a calculated one from the Materials Project"}, "ground_state": {"method": "r²SCAN", "program": "dft", "energy_above_hull_meV_per_atom": 0, "magnetic_order": "none"}, "notes_on_the_results": {"notes": ["The bands have a gap of 2.14 eV, against a gap of 2.14 eV without spin–orbit coupling.", "The sums count the calculated bands' states within 1.2 eV of the band edges, with BoltzTraP2's limit on the Fermi function's argument (fd._FD_XMAX) set to 60. For the second set, our script finds the mean squared velocity at each energy in bins of 0.005 meV, on up to eight randomly shifted k-meshes.", "BoltzTraP2 interpolated the bands from 324 k-points that symmetry leaves distinct, and misses further points near the edges by about 1 meV. The crystal's lattice planes lie up to 13.8 Å apart, so each k-point near a band edge was put on a line of 16 across the zone, at right angles to those planes. As a check, the sums were repeated with lines of half as many, and with a Fourier series that is smoother from one line to the next, each time with other random shifts. That changes the given tables of Seebeck coefficients and conductivities by 5% or less, with a coefficient's size taken as at least 86 μV/K and at most 500. Any that it changes by over 5%, or doesn't give, is null, as is an axis's coefficient wherever its conductivity is. So is any mass or power factor that rests on one, or itself changes by over 10%, or whose best doping isn't settled.", "The values without an axis are for grains of all orientations side by side. It can conduct under 5% as well along a and along c as it does at best, so the coefficient there is of little use.", "The highest power factor is sought among the dopings of 10¹⁷ to 10²¹ per cm³ that give the coefficient the carriers' own sign, and leave the Fermi level within 0.5 eV of the gap. At 900 K it is still rising at one of those limits."]}, "run_times": {"this_property": ["r²SCAN+SOC single point with band energies, 3 runs (36 atoms, 20 k-points): from 30 s (bands at 25 k-points) to 83 s (bands at 24 k-points) on 16 vCPUs, summing to 2.9 min.", "r²SCAN+SOC single point with band energies, 2 runs (36 atoms, 20 k-points): 7.2 min (bands at 127 k-points) and 7.2 min (bands at 128 k-points) on 16 vCPUs (Intel Xeon).", "BoltzTraP2, band interpolation and Boltzmann transport, 3 runs (36 atoms, 30 bands): from 16 s (175 irreducible k-points) to 24 s (324 irreducible k-points) on 4 vCPUs (AMD EPYC), summing to 64 s.", "Together these used 4.7 vCPU-hours."]}}